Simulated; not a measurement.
{"material": "amorphous SiO₂/largely crystalline HfO₂ with an oxide layer of 75% Ac and 25% Pm", "family": "dipole layers between amorphous silica and largely crystalline hafnia", "design": {"dopant": "Ac", "codopant": "Pm", "share": 25}, "added_cations_1e14_per_cm2": {"Ac": 5.44, "Pm": 1.81}, "method": "Learned potentials made this structure. NEP89 quenched the two films, and PET-MAD relaxed them, and then, with every mass set to 25 u, melted the middle of the stack at 5000 K, held it at 3200 K for 4.5 ps, cooled it to 1400 K in 9 ps and then to 100 K, and relaxed it. r²SCAN in our DFT code at 500 eV (PAW, Γ point, dipole correction) then relaxed it for up to 12 steps, towards 0.12 eV/Å. Atoms tagged 0 stayed where the potentials put them, and those tagged 2 moved as one body. The undoped stacks' and crystalline oxides' values were calculated beforehand in our DFT code, with the same PAW files. A threshold shift is the vacuum step of a blank, which is the same stack with a layer of HfO₂, less this stack's. The learned potential is poor for open 4f shells, so it melted La in place of Pm, and only the DFT relaxation tells the two apart. There Pm is trivalent, with its 4f electrons held in the core, so their levels are left out of the gap.", "check_against_measurements": "This method missed its check: for six elements, differences between mean shifts were 0.32 V off, where 0.25 was allowed and predicting no change gives 0.44. That supports a large change's direction, and not its size. The other quantities are unchecked. No measured shift was compared for Ac. No measured shift was compared for Pm.", "limits": "There is no silicon channel, gate metal or fixed charge, and the layer was put at the interface by hand. The potentials have no explicit long-range electrostatics. PET-MAD's energies favour large dipoles more than r²SCAN's do, so it probably exaggerates differences between layers. The slab's free faces can set its gap. The melt's height is fixed by an assumed volume for each oxide, which the added thickness mostly repeats.", "note": "This is one small glass. Its step scatters from glass to glass by 0.6 to 1.2 V, depending on the layer, so only the mean of many is a prediction. A state's shares are as our DFT code divides it among the atoms, and another division would give other shares.", "caution": "Some of these results are doubtful; see the notes after them.", "zero_of_the_shifts": "The blank only adds HfO₂ to HfO₂, which should shift nothing, yet its vacuum step lies 0.26 ± 0.05 V from that of the stack with no layer, for an unknown cause. So the zero of these shifts is unsure by about that much, and those from the blank were mostly more negative than the measured ones.", "threshold_shift_of_all_cells_V": {"mean": -0.536, "standard_error": 0.059, "cells": 127, "mean_from_the_stack_with_no_layer": -0.267}, "r2SCAN": {"vacuum_step_hafnia_less_silica_eV": 0.07, "slab_gap_eV": 3.973, "highest_filled_state_shares": {"Si": 0.03, "O": 0.94, "Hf": 0.0, "Ac": 0.02, "Pm": 0.0}, "lowest_empty_state_shares": {"Si": 0.0, "O": 0.4, "Hf": 0.49, "Ac": 0.11, "Pm": 0.0}, "threshold_shift_V": -0.466, "largest_force_left_eV_per_angstrom": 0.106, "dopants": {"Ac": {"effective_coordination_number": 5.92, "oxygen_bond_angstrom": 2.564, "share_of_its_oxygens_on_Si": 0.5, "share_of_its_oxygens_on_Hf": 0.53}, "Pm": {"effective_coordination_number": 6.22, "oxygen_bond_angstrom": 2.415, "share_of_its_oxygens_on_Si": 0.71, "share_of_its_oxygens_on_Hf": 0.36}}, "Si_O_Si_bridges": 41, "oxygens_on_one_Si": 14, "O_O_bonds": 0}, "structure_from_the_learned_potentials": {"cell_angstrom": [10.5, 10.5, 31.0], "elements": "Si O O Si Si Si Si O O Si Si O Si O O O O O O Si O O Si O O O O Si O Si O Si O O O O O O Si O O O Si O Si O Si Si O Si O Si Si O O Si O O O O O O O Si O Si O O O O O O O O O O Hf O O O O O O Hf Hf O Hf Hf Hf Hf O Hf O O Hf Hf Hf O O O O O O Hf Hf O O O O O O O Hf O O Hf O O O O O Hf O Hf O O O O O O O Hf O Hf O Hf Hf O O O Hf O Hf Hf Ac O Ac Ac O O O O O Ac O Ac O O Pm Ac O O O Pm", "tags": "11100111110010101000110110011010100010101011100001110010100110110111010111121121121111111211121121112122112111212211122121112212122112112111221111111111111111111111", "positions_angstrom": [[0.012, 1.139, 13.176], [1.641, 8.891, 13.498], [3.442, 8.261, 11.908], [3.596, 3.694, 6.796], [5.059, 10.08, 8.616], [5.702, 0.943, 15.717], [3.41, 5.735, 14.985], [4.137, 1.039, 15.296], [9.167, 1.981, 13.378], [2.303, 9.385, 12.124], [6.963, 6.134, 8.384], [6.933, 4.547, 8.674], [10.298, 9.451, 11.036], [4.485, 0.013, 5.406], [2.962, 3.003, 12.767], [4.47, 0.942, 7.92], [1.422, 9.692, 10.843], [0.477, 1.61, 8.063], [4.698, 9.013, 7.469], [1.615, 8.083, 7.255], [1.872, 5.185, 11.505], [10.384, 5.83, 9.504], [4.222, 6.594, 6.749], [10.016, 4.424, 11.619], [7.758, 3.482, 10.946], [10.227, 4.294, 7.406], [6.672, 10.283, 8.783], [4.946, 8.778, 11.586], [4.247, 4.358, 10.92], [5.058, 1.201, 6.403], [7.701, 4.23, 13.38], [3.952, 9.093, 6.005], [9.764, 10.388, 9.819], [4.401, 7.62, 5.469], [2.312, 8.982, 6.046], [0.42, 6.954, 7.183], [3.044, 0.33, 12.451], [8.428, 6.353, 7.681], [4.215, 3.149, 9.818], [5.656, 6.439, 7.492], [7.767, 8.96, 11.386], [4.059, 3.789, 8.344], [2.518, 1.743, 11.844], [3.178, 2.012, 10.372], [7.107, 3.204, 9.51], [4.502, 2.638, 5.952], [7.608, 0.792, 7.884], [0.862, 3.185, 7.88], [8.03, 2.126, 8.755], [7.325, 7.466, 11.128], [0.812, 0.893, 14.538], [0.659, 4.775, 10.463], [9.959, 5.845, 7.922], [2.048, 3.235, 6.78], [9.873, 10.254, 12.455], [10.395, 0.1, 8.317], [7.04, 7.146, 9.592], [1.39, 3.783, 9.307], [3.802, 5.15, 6.148], [4.741, 9.549, 10.13], [5.434, 9.723, 12.794], [8.996, 0.065, 7.455], [4.555, 8.752, 19.881], [3.216, 4.502, 12.17], [0.916, 9.347, 8.056], [8.417, 4.539, 11.986], [5.703, 2.47, 9.88], [5.79, 7.379, 11.742], [6.688, 1.162, 6.568], [10.162, 7.901, 11.27], [2.917, 7.122, 7.664], [8.064, 6.167, 11.836], [0.314, 3.431, 16.127], [1.704, 3.534, 20.828], [9.283, 10.133, 20.633], [6.807, 0.421, 25.594], [7.407, 5.744, 17.982], [0.158, 7.567, 16.237], [8.737, 6.197, 23.954], [0.966, 2.194, 18.726], [1.688, 5.309, 18.204], [10.001, 4.157, 23.212], [1.802, 5.892, 14.956], [0.258, 4.227, 19.425], [0.285, 5.43, 16.341], [4.639, 6.738, 18.463], [2.849, 1.779, 19.858], [5.174, 6.919, 20.844], [0.292, 2.53, 22.298], [5.334, 5.997, 24.463], [10.398, 5.644, 20.662], [5.644, 2.453, 22.662], [3.52, 2.966, 18.385], [3.647, 9.588, 24.422], [5.901, 10.428, 20.745], [10.407, 6.095, 22.612], [7.673, 7.775, 23.248], [4.024, 2.608, 21.405], [5.886, 9.886, 16.286], [6.767, 7.446, 16.992], [6.719, 4.998, 25.438], [9.36, 4.981, 17.98], [0.439, 7.698, 23.718], [5.567, 10.04, 24.403], [2.753, 9.321, 20.797], [6.644, 8.638, 21.562], [7.481, 2.864, 23.504], [6.12, 6.345, 22.602], [4.062, 0.027, 21.736], [3.614, 7.799, 22.039], [2.059, 2.66, 23.338], [0.998, 8.502, 20.982], [2.811, 0.732, 23.166], [6.132, 8.068, 24.574], [6.084, 2.081, 16.773], [8.228, 8.338, 20.056], [3.931, 5.322, 20.595], [6.452, 0.453, 22.786], [4.693, 4.284, 23.44], [6.99, 6.675, 19.837], [3.58, 6.729, 24.966], [3.047, 4.314, 22.223], [6.559, 1.908, 20.785], [9.752, 1.076, 19.237], [8.616, 9.454, 23.865], [9.96, 0.989, 23.309], [4.826, 0.924, 19.219], [8.972, 2.584, 25.543], [9.147, 7.716, 21.81], [1.908, 5.823, 22.931], [4.527, 1.475, 23.99], [3.785, 4.946, 18.31], [10.325, 10.34, 17.722], [8.249, 1.113, 24.424], [9.125, 7.763, 18.442], [10.281, 9.455, 22.52], [8.373, 4.24, 24.639], [9.738, 2.734, 20.554], [1.577, 0.843, 21.413], [5.986, 4.348, 18.67], [2.53, 7.856, 23.721], [1.526, 9.787, 23.47], [6.228, 2.358, 18.757], [5.187, 8.605, 17.88], [6.699, 6.373, 14.448], [8.285, 8.134, 14.405], [7.354, 0.62, 12.279], [1.978, 1.876, 16.409], [9.428, 5.436, 14.962], [6.894, 9.573, 19.041], [8.172, 1.828, 18.367], [3.394, 8.891, 17.032], [7.086, 4.862, 16.22], [1.117, 8.298, 18.208], [2.38, 10.376, 19.152], [8.475, 9.207, 16.46], [6.85, 1.1, 14.567], [3.851, 5.249, 13.445], [8.423, 3.127, 15.403], [10.353, 7.247, 13.556], [0.908, 1.757, 11.93], [4.355, 7.056, 15.051], [3.771, 4.78, 16.25], [3.682, 9.271, 14.771]]}, "structure_after_r2SCAN": {"cell_angstrom": [10.5, 10.5, 31.0], "elements": "Si O O Si Si Si Si O O Si Si O Si O O O O O O Si O O Si O O O O Si O Si O Si O O O O O O Si O O O Si O Si O Si Si O Si O Si Si O O Si O O O O O O O Si O Si O O O O O O O O O O Hf O O O O O O Hf Hf O Hf Hf Hf Hf O Hf O O Hf Hf Hf O O O O O O Hf Hf O O O O O O O Hf O O Hf O O O O O Hf O Hf O O O O O O O Hf O Hf O Hf Hf O O O Hf O Hf Hf Ac O Ac Ac O O O O O Ac O Ac O O Pm Ac O O O Pm", "tags": "11100111110010101000110110011010100010101011100001110010100110110111010111121121121111111211121121112122112111212211122121112212122112112111221111111111111111111111", "positions_angstrom": [[0.208, 1.182, 13.351], [1.797, 9.0, 13.395], [3.434, 8.282, 11.68], [3.596, 3.694, 6.796], [5.059, 10.08, 8.616], [5.56, 1.57, 15.76], [3.33, 6.261, 14.799], [4.044, 1.6, 15.208], [9.365, 1.88, 13.871], [2.405, 9.476, 11.998], [6.963, 6.134, 8.384], [6.933, 4.547, 8.674], [10.43, 9.592, 11.008], [4.485, 0.013, 5.406], [3.116, 3.177, 12.756], [4.47, 0.942, 7.92], [1.52, 9.95, 10.763], [0.477, 1.61, 8.063], [4.698, 9.013, 7.469], [1.615, 8.083, 7.255], [1.938, 5.259, 11.42], [10.382, 5.845, 9.498], [4.222, 6.594, 6.749], [10.076, 4.479, 11.634], [7.834, 3.606, 10.925], [10.227, 4.294, 7.406], [6.672, 10.283, 8.783], [4.949, 8.821, 11.582], [4.339, 4.501, 10.887], [5.058, 1.201, 6.403], [7.78, 4.347, 13.369], [3.952, 9.093, 6.005], [9.781, 10.464, 9.819], [4.401, 7.62, 5.469], [2.312, 8.982, 6.046], [0.42, 6.954, 7.183], [3.141, 0.441, 12.401], [8.428, 6.353, 7.681], [4.269, 3.239, 9.845], [5.656, 6.439, 7.492], [7.907, 8.982, 11.354], [4.059, 3.789, 8.344], [2.602, 1.899, 11.895], [3.196, 2.142, 10.396], [7.144, 3.222, 9.541], [4.502, 2.638, 5.952], [7.608, 0.792, 7.884], [0.862, 3.185, 7.88], [8.03, 2.126, 8.755], [7.375, 7.53, 11.078], [1.202, 0.819, 14.568], [0.694, 4.811, 10.46], [9.959, 5.845, 7.922], [2.048, 3.235, 6.78], [10.054, 10.362, 12.479], [10.395, 0.1, 8.317], [7.018, 7.172, 9.569], [1.39, 3.783, 9.307], [3.802, 5.15, 6.148], [4.777, 9.622, 10.14], [5.366, 9.725, 12.855], [8.996, 0.065, 7.455], [4.514, 9.501, 19.848], [3.294, 4.679, 12.132], [0.916, 9.347, 8.056], [8.481, 4.659, 11.979], [5.73, 2.521, 9.908], [5.857, 7.465, 11.737], [6.688, 1.162, 6.568], [10.398, 8.041, 11.234], [2.917, 7.122, 7.664], [8.161, 6.289, 11.81], [0.181, 3.782, 16.089], [1.629, 4.22, 20.814], [9.183, 10.816, 20.594], [6.739, 1.131, 25.546], [7.426, 6.446, 17.944], [0.072, 7.942, 16.205], [8.669, 6.908, 23.906], [0.85, 2.852, 18.762], [1.611, 5.911, 18.088], [9.933, 4.867, 23.165], [1.72, 6.242, 14.826], [0.204, 4.895, 19.388], [0.246, 5.804, 16.25], [4.268, 7.457, 18.524], [2.795, 2.504, 19.864], [5.049, 7.604, 20.81], [0.215, 3.244, 22.252], [5.267, 6.708, 24.416], [10.348, 6.34, 20.609], [5.576, 3.176, 22.616], [3.37, 3.63, 18.338], [3.58, 10.299, 24.374], [5.841, 11.14, 20.688], [10.34, 6.804, 22.564], [7.606, 8.486, 23.2], [3.957, 3.308, 21.387], [5.692, 10.535, 16.384], [6.525, 8.03, 16.951], [6.652, 5.709, 25.39], [9.341, 5.552, 17.947], [0.372, 8.409, 23.67], [5.499, 10.75, 24.356], [2.66, 10.058, 20.705], [6.594, 9.344, 21.516], [7.413, 3.574, 23.456], [6.04, 7.061, 22.555], [3.975, 0.753, 21.66], [3.52, 8.54, 21.978], [1.991, 3.371, 23.291], [0.92, 9.211, 20.91], [2.744, 1.443, 23.119], [6.065, 8.778, 24.526], [5.852, 2.786, 16.762], [8.115, 9.001, 20.016], [3.889, 5.988, 20.646], [6.385, 1.163, 22.739], [4.625, 4.995, 23.393], [6.828, 7.369, 19.767], [3.513, 7.439, 24.918], [2.972, 5.023, 22.201], [6.504, 2.636, 20.739], [9.647, 1.757, 19.2], [8.548, 10.165, 23.817], [9.892, 1.699, 23.261], [4.789, 1.655, 19.193], [8.904, 3.295, 25.496], [9.074, 8.403, 21.762], [1.84, 6.534, 22.884], [4.46, 2.185, 23.942], [3.763, 5.573, 18.124], [10.235, 10.983, 17.7], [8.181, 1.824, 24.377], [8.894, 8.3, 18.361], [10.21, 10.167, 22.476], [8.306, 4.95, 24.591], [9.628, 3.419, 20.528], [1.5, 1.531, 21.372], [5.88, 5.077, 18.601], [2.463, 8.567, 23.674], [1.458, 10.498, 23.422], [6.169, 3.082, 18.703], [4.977, 9.231, 17.846], [6.599, 6.868, 14.456], [8.054, 8.933, 14.344], [7.508, 0.446, 12.724], [1.824, 2.09, 16.582], [9.344, 5.854, 14.896], [6.853, 10.261, 18.994], [8.089, 2.483, 18.235], [3.198, 9.518, 16.944], [7.128, 5.451, 16.252], [1.015, 8.751, 18.127], [2.353, 11.112, 19.057], [8.229, 9.945, 16.517], [6.871, 1.594, 14.786], [3.843, 5.551, 13.376], [8.391, 3.606, 15.406], [10.224, 7.741, 13.612], [0.996, 1.93, 12.108], [4.183, 7.642, 14.772], [3.847, 5.484, 16.142], [3.524, 9.882, 14.7]]}, "notes_on_the_results": {"known_limit": "Where our DFT code holds a lanthanide's 4f shell in the core, it uses pslibrary's PAW files with an added f projector. That projector was set by agreement with VASP, so a repeat in VASP isn't wholly independent. "}, "run_times": ["melt and quench of 2 cells with the learned potential PET-MAD, 64 runs (164 atoms): 2,032 to 6,404 s each on 4 vCPUs (AMD EPYC, Intel Xeon).", "r²SCAN relaxation in our DFT code, 127 runs (164 atoms): 385 to 2,608 s each on 16 vCPUs (AMD EPYC, Intel Xeon).", "HSE06 single point in our DFT code, 4 runs (164 atoms): 927 to 1,540 s each on 16 vCPUs (AMD EPYC)."]}